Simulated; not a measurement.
{"material": "amorphous Si₃₇B₃₃Al₃₀ oxide", "nominal_atomic_percent": {"Al": 11.17, "B": 12.29, "O": 62.76, "Si": 13.78}, "how_its_cells_were_made": "The learned potential PET-MAD-S 1.6 cooled 6 melts of about 102 atoms (starting temperature 4200 to 4500 K) at 120 K/ps, with its pressure corrected to DFT's, to 45% of their starting temperature, and then to 300 K in a few ps. VASP, in r²SCAN+rVV10 without spin, then relaxed each glass's atoms and volume at 0 K. Springs kept the hot anions from pairing. So fast a quench leaves more disorder than a real glass has, and the composition may really crystallise or unmix.", "cell": "Number 5 of 6. One cell's values scatter about the glass's.", "atoms_in_the_cell": {"Al": 11, "B": 13, "O": 64, "Si": 14}, "structure": {"method": "A learned potential's quench, last relaxed in r²SCAN+rVV10 by our DFT code.", "cubic_cell_side_angstrom": 11.024, "positions_angstrom": {"Al": [[8.54, 1.09, 5.47], [6.0, 8.96, 7.72], [10.51, 7.4, 9.91], [3.82, 1.0, 2.61], [3.24, 2.6, 10.38], [4.19, 7.05, 9.33], [8.2, 10.51, 0.56], [4.44, 0.4, 8.55], [1.52, 8.42, 5.38], [6.09, 2.8, 9.4], [1.34, 7.21, 7.9]], "B": [[9.98, 3.42, 2.65], [8.23, 8.95, 9.36], [1.38, 10.21, 6.95], [9.85, 4.66, 4.85], [6.96, 3.04, 6.6], [10.87, 1.19, 7.19], [2.33, 4.93, 9.28], [3.68, 4.0, 6.06], [1.7, 10.31, 2.08], [7.1, 0.24, 9.12], [10.29, 9.96, 2.1], [4.24, 2.02, 4.69], [3.2, 0.09, 5.83]], "O": [[6.43, 3.69, 7.82], [8.08, 8.11, 4.63], [8.27, 4.61, 0.25], [2.24, 0.31, 2.71], [4.29, 2.78, 5.82], [6.91, 3.81, 5.48], [9.54, 2.24, 2.12], [10.75, 7.01, 8.27], [7.14, 3.32, 2.25], [5.89, 3.56, 10.91], [9.13, 8.42, 10.16], [9.89, 10.43, 0.93], [3.58, 0.25, 7.09], [6.08, 10.74, 8.31], [7.52, 8.46, 8.35], [7.2, 1.51, 9.44], [10.48, 6.04, 10.94], [3.84, 5.96, 2.94], [10.82, 8.69, 5.17], [2.6, 6.25, 8.83], [3.98, 10.5, 9.94], [2.55, 8.13, 4.02], [4.73, 10.51, 1.74], [7.02, 9.3, 0.99], [6.09, 5.61, 1.48], [10.17, 1.13, 6.05], [1.98, 10.44, 5.63], [1.41, 5.77, 3.78], [4.53, 8.28, 8.21], [10.4, 4.41, 1.85], [0.58, 9.67, 2.39], [6.23, 5.97, 4.06], [1.07, 8.18, 10.28], [3.13, 4.35, 10.2], [1.67, 6.72, 6.18], [4.48, 2.06, 9.17], [1.61, 8.9, 7.24], [10.44, 3.43, 10.36], [5.93, 9.19, 6.01], [1.88, 7.25, 1.65], [3.89, 0.64, 4.76], [5.42, 5.82, 9.02], [10.8, 2.25, 8.04], [7.86, 1.43, 3.94], [8.4, 10.27, 5.42], [1.67, 2.03, 9.92], [2.41, 4.18, 5.63], [9.4, 9.69, 3.1], [2.43, 9.8, 0.9], [4.41, 2.41, 3.42], [10.88, 4.89, 5.71], [3.6, 1.38, 0.75], [4.33, 4.95, 6.78], [1.27, 4.31, 8.67], [0.65, 0.1, 7.58], [8.76, 5.48, 4.88], [7.98, 10.37, 9.74], [9.94, 3.59, 4.01], [7.46, 0.86, 1.32], [6.42, 10.0, 3.58], [5.33, 7.94, 2.47], [7.46, 1.82, 6.66], [6.73, 6.06, 6.63], [3.71, 7.74, 10.86]], "Si": [[9.9, 4.63, 0.3], [9.41, 9.09, 4.6], [1.34, 5.36, 5.34], [2.23, 8.08, 0.32], [0.52, 2.96, 9.29], [5.72, 5.25, 7.59], [5.97, 9.38, 2.16], [2.46, 6.81, 3.09], [7.04, 9.35, 4.92], [6.86, 4.27, 0.96], [7.96, 1.9, 2.43], [5.4, 6.34, 2.72], [7.19, 5.4, 5.2], [3.73, 10.78, 0.42]]}}, "density": {"method": "The volume that VASP's r²SCAN+rVV10 gave after the learned potential's quench.", "known_error": "It was 4% from the measured density (root mean square) in 45 oxide glasses and dense films.", "g_per_cm3": 2.3}, "thermal_conductivity": {"method": "Calculated by the harmonic theory of Allen and Feldman, in r²SCAN+rVV10 without spin, by our plane-wave PAW DFT code. That relaxed the cell's atoms again at its volume, to 0.003 eV/Å, and found its force constants by perturbation theory, at 500 eV and Γ. They were interpolated to 4×4×4 wavevectors, with the long-ranged forces of the Born charges. A mode's diffusivity sums its couplings to the others by the heat flux, and we gave that sum's delta function a Gaussian's standard deviation of 1.6 meV, which is four spacings of the lower half of the modes. The modes have Bose–Einstein statistics, and the structure is frozen at every temperature. Anharmonicity, the long free paths of sound waves, any electrons' heat and a film's interfaces are left out.", "known_error": "It usually reads low, and it failed its check on films. For about 55 bulk oxide glasses at room temperature, it gave a median 0.8 of the measured value, and 0.65 to 1.1 for eight in ten. About a quarter of those were measured as diffusivities, which we multiplied by our own heat capacities. For 19 oxide and nitride films the median was 0.8 too, but that range was 0.5 to 1.6, and it predicted the changes between one laboratory's films no better than assuming none. In–Zn and In–Ga–Zn oxides read 0.45 to 0.75, and no oxide of Hf or Zr could be checked. Other temperatures are nearly unchecked, and the cold values can be much lower still, as Si₃N₄'s was at 100 K.", "at_300_k_w_per_m_k": 0.817, "along_x_y_and_z_at_300_k_w_per_m_k": [0.818, 0.805, 0.828], "by_temperature_w_per_m_k": {"100 K": 0.409, "150 K": 0.563, "200 K": 0.674, "250 K": 0.756, "300 K": 0.817, "400 K": 0.902, "500 K": 0.956, "600 K": 0.991}}, "dielectric_response": {"method": "Perturbation theory in r²SCAN+rVV10 by our DFT code, on a shifted 2×2×2 mesh, with the ions' part from the harmonic modes at Γ. One soft mode can dominate that part in a cell.", "known_error": "These weren't themselves checked against measurements. In 356 oxide cells both constants were a median 2% above those of a method in VASP, whose static constant erred by about 25% against measured oxides. That one was 1.6 to 1.8 times too high for five of nine films with much La or Zr, and only 0.4 to 0.6 of the four highest measured constants, those of Nb₂O₅, SrTa₂O₆, LaLuO₃ and a bismuth borate.", "electronic_dielectric_constant": 2.29, "static_dielectric_constant": 4.79, "mean_born_charges_e": {"Al": 2.72, "B": 2.16, "O": -1.6, "Si": 3.18}}, "run_times": ["r²SCAN+rVV10 relaxation, perturbation theory with a field and Allen–Feldman sums in our DFT code (102 atoms): 430 s on 16 vCPUs (AMD EPYC)."]}